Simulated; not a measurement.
{"formula": "CaZn3O4", "space_group": "Cm", "property": "lattice thermal conductivity", "of": {"temperature_K": 600}, "method": {"name": "the phonons' Boltzmann equation with three-phonon, four-phonon and isotope scattering, and wave-like tunnelling between branches, on forces from r²SCAN", "program": "The DFT code, phono3py 4.13 and FourPhonon 1.3, with our own scripts for the force constants", "known_error": "In our tests near 300 K, some in PBEsol, crystals that were too anharmonic for this method or had imaginary modes came out at 0.3 to 4 times the measured value."}, "notes": ["The crystal is taken as perfectly ordered, and any mixing of its elements on one kind of site, as in a solid solution, would usually lower the conductivity, and greatly if their masses differ widely.", "An element's sites are numbered in the order in which the structure lists them.", "Wavevectors q are in the reciprocal axes of the conventional cell.", "The remaining notes are on the crystal's structure and ground state.", "The gap of an oxide of Zn, Cd, In or tetravalent Sn in r²SCAN is often half the real one."], "caution": "Some of these results are doubtful; see the notes after them.", "values": {"conductivity_W_per_m_K": null}, "structure": {"cell": {"a": 12.103, "b": 3.374, "c": 5.784, "beta": 117.89}, "sites": [["Ca", "2a", 0, 0, 0], ["Zn", "2a", 0.2402, 0, 0.8913], ["Zn", "2a", 0.5006, 0, 0.4877], ["Zn", "2a", 0.7557, 0, 0.4133], ["O", "2a", 0.0552, 0, 0.6887], ["O", "2a", 0.3087, 0, 0.2922], ["O", "2a", 0.5742, 0, 0.2545], ["O", "2a", 0.7935, 0, 0.7895]], "relaxed_in": "r²SCAN", "starting_structure": "a calculated one from the Alexandria database"}, "ground_state": {"method": "r²SCAN", "program": "dft", "energy_above_hull_meV_per_atom": 100, "magnetic_order": "none"}, "notes_on_the_results": {"notes": ["The conductivity isn't settled, since in displacements as large as thermal motion's at 600 K the cubic forces are 30.6% of the harmonic ones, and we trust force constants of the lattice at rest only up to 30%. Its phonons' widths are on average 4.0% of their frequencies. The fitted force constants give no imaginary phonon.", "The solution itself came to 4.69 W/(m K), as a mean over directions. That and the figures below may be far off, and count as no values. In our tests, crystals that were too anharmonic mostly came out at 0.4 to 0.9 times their measured conductivities, but CuI at 4 times. The force constants were fitted to the forces in 178 randomly displaced supercells, with Born charges found by perturbation theory with r²SCAN.", "By direction, the solution came to 4.60 W/(m K) along a, 5.89 along b and 3.72 along c, and its principal values are 3.58, 4.61 and 5.89. The lowest lies 6° from the normal to a and b.", "The heat capacity is 3.00 MJ/(m³ K). In displacements as large as classical thermal motion's, the cubic forces are 31% of the harmonic ones. The strongest bonds set that figure, which says little of a loosely held atom. Over all the modes, most of which carry little heat, the phonons' widths are on average 4.0% of their frequencies. Four-phonon collisions make 15% of the scattering of those that carry the heat.", "Half of the heat is carried by phonons below 75 cm⁻¹, and nine tenths below 165, in a spectrum that reaches 594. Half is carried by free paths of over 10 nm, in modes that hold 2.9% of the heat capacity. Half is carried by phonons that are faster than 2.5 km/s, and half by those that live longer than 3.9 ps. These medians follow whichever modes still carry the heat, so more scattering can raise them.", "By frequency, 26% of the heat is carried below 50 cm⁻¹, and from there, in steps of 25 cm⁻¹, the shares are 23, 15, 13, 9, 6, 2 and 1%, with 5% above 225. By branch, counted from the lowest at each wavevector, the first 6 carry 19, 29, 19, 5, 4 and 5%, and the other 18 together 19%.", "These are the 8 modes with the largest shares of the heat on this mesh of 1,350 wavevectors, each with its number of equivalent wavevectors, its frequency, speed and lifetime, and their joint share: branch 3 at q = (0, 1/15, 0), ×2, 39 cm⁻¹, 5.8 km/s, 21 ps, 2.0%; branch 3 at q = (1/5, 1/15, −1/9), ×4, 54 cm⁻¹, 5.6 km/s, 9.8 ps, 1.4%; branch 3 at q = (1/5, 0, 0), ×2, 40 cm⁻¹, 6.2 km/s, 15 ps, 1.4%; branch 3 at q = (0, 1/15, 1/9), ×4, 55 cm⁻¹, 5.4 km/s, 9.7 ps, 1.3%; branch 3 at q = (1/5, 1/15, 0), ×4, 51 cm⁻¹, 5.5 km/s, 9.2 ps, 1.2%; branch 3 at q = (0, 0, 1/9), ×2, 43 cm⁻¹, 5.8 km/s, 14 ps, 1.2%; branch 2 at q = (1/5, 1/15, 0), ×4, 27 cm⁻¹, 3.4 km/s, 22 ps, 1.2%; branch 3 at q = (1/5, 0, −1/9), ×2, 38 cm⁻¹, 5.4 km/s, 14 ps, 1.1%. The modes nearest Γ also stand for the longer waves that the mesh misses, so their shares, and those of the lowest frequencies, depend on the mesh. The four-phonon rates are sampled at random, so the lifetime and share of a mode that is scattered mostly that way can be far off.", "It would be 18% higher without four-phonon scattering, 1% higher with one isotope of each element, and 5% lower by relaxation times, which treat every collision as resisting the flow. Tunnelling between modes gives 9% of it, or 0.41 W/(m K), which is left out of the shares of the heat above. Our own correction for the longest sound waves, which phono3py's mesh samples poorly, gives 7% of the conductivity. In grains of 100 nm, whose walls scatter every phonon, it is 3.95 W/(m K), or 84% as much. Of the heat in those grains, tunnelling aside, half is carried below 85 cm⁻¹ and nine tenths below 173, and the lowest three branches carry 61%. With the bulk crystal's tunnelling, the conductivity within such a grain is 3.85 W/(m K) along a, 5.00 along b and 3.10 along c. Tunnelling isn't calculated again for the mean values without four-phonon scattering, with one isotope of each element and in grains, but is held at 0.41 W/(m K).", "By the fitted force constants, the lowest optical mode at Γ is 89 cm⁻¹, moving the atoms mostly along b, with 43% of its kinetic energy on Zn (26% on Zn1), 35% on Ca and 21% on O (14% on O3); and the lowest mode of the waves that double the cell, at q = (0, 0, 1/2), is 44 cm⁻¹, moving the atoms mostly along a, with 65% of its kinetic energy on Zn (26% on Zn2 and 22% on Zn1), 21% on O and 14% on Ca.", "At 600 K its phonons are strongly damped. Heat then also shifts their frequencies, which is left out, and can change the value by a third or more.", "A separate calculation of its harmonic spectrum, by frozen waves, found no imaginary mode at its own wavevectors.", "The remaining notes are on the crystal's structure and ground state.", "Learned potentials relaxed some other structures of this formula and put them higher, and DFT didn't calculate them, so one may still be lower."]}, "run_times": {"this_property": ["Drawing of randomly displaced supercells: 1 s on 4 vCPUs (Intel Xeon).", "r²SCAN single point, 160 runs: from 10 s (24 atoms, 12 k-points) to 39 s (40 atoms, 12 k-points) on 4 vCPUs (AMD EPYC), summing to 59 min.", "r²SCAN single point, 22 runs: from 8 s (40 atoms, 15 k-points) to 22 s (40 atoms, 36 k-points) on 16 vCPUs (AMD EPYC), summing to 4.3 min.", "r²SCAN DFPT permittivity and Born charges with their ground state (8 atoms, 135 k-points, further k-points of its own for the field's response): 22 s on 16 vCPUs (AMD EPYC).", "phono3py and FourPhonon, phonon Boltzmann transport with three-phonon scattering and randomly sampled four-phonon processes, after a fit of force constants to given forces (8 atoms, 1,350 three-phonon q-points): 6.5 min on 16 vCPUs (Intel Xeon).", "Together these used 6.9 vCPU-hours."]}}